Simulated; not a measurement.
{"formula": "CaSc2TiO6", "space_group": "R3", "property": "point defect", "of": {"defect": "Ca vacancy"}, "method": {"name": "HSE06 supercell at one k-point, with the atoms held where r²SCAN left them after a search in PBEsol, and corrected for its size", "program": "VASP 6.6.1, with our DFT code for the band gap and the permittivities, and pydefect 0.10.1 for the correction", "known_error": "This sort of defect wasn't checked systematically, but donors' levels deeper than 0.1 eV were 0.3 eV from measured ones on average, and anion vacancies' 0.5 eV; it binds localised holes less deeply than our study in r²SCAN, by up to 2 eV in the widest gaps."}, "notes": ["Charges from +4 to −2 were calculated, in a supercell of 60 atoms whose images lie 9.5 Å apart. There, at one mean-value k-point, away from Γ, VASP relaxed 50 defect structures with PBEsol, and then, with r²SCAN, the best at each charge that the defect held. A relaxation stops, often at its first step in the second functional, once it is predicted to gain under 4 meV more in the first or 8 meV in the second, and that gain is counted. One that runs out of steps may have up to 50 meV left. The size correction (after Kumagai and Oba) uses a static permittivity of 21 to 22 by axis.", "At a charge of 0 or above, the vacancy's holes can bond the anions around it in many ways. So further starting structures brought those anions together, or moved one towards the empty site. The most promising new structures, if any, were also relaxed in r²SCAN, and count where it finds them clearly lower. A still lower one isn't ruled out.", "Only the nearest neighbours are listed, so longer bonds may be left out.", "The remaining notes are on the crystal's structure and ground state.", "In a wide-gap oxide of Ti, V, Nb, Ta, Mo or W, the gap in r²SCAN is typically 0 to 15% below the measured edge of absorption, by our tests."], "caution": "Some of these results are doubtful; see the notes after them.", "structure": {"cell": {"a": 5.356, "c": 14.302}, "sites": [["Ca", "3a", 0, 0, 0], ["Sc", "3a", 0, 0, 0.2195], ["Sc", "3a", 0, 0, 0.7236], ["Ti", "3a", 0, 0, 0.5177], ["O", "9b", 0.0182, 0.3345, 0.1246], ["O", "9b", 0.0786, 0.7088, 0.2828]], "relaxed_in": "r²SCAN", "starting_structure": "a calculated one from the Alexandria database"}, "values": {"host_band_gap_eV": 5.21, "stable_charges": null, "transition_levels": [{"charges": "+4/+3", "above_valence_band_eV": 0.85, "below_conduction_band_eV": 4.36}, {"charges": "+3/+1", "above_valence_band_eV": null, "below_conduction_band_eV": null}, {"charges": "+1/-2", "above_valence_band_eV": null, "below_conduction_band_eV": null}]}, "ground_state": {"method": "r²SCAN", "program": "our DFT code", "energy_above_hull_meV_per_atom": 74, "magnetic_order": "none"}, "notes_on_the_results": {"notes": ["VASP then ran HSE06 on eight of the defect's structures and on the perfect cell, with the atoms held. Those are the states that were stable in r²SCAN or might become so, and the hybrid hasn't tested any other charge. The valence-band top is the perfect cell's highest level, moved by r²SCAN's step from its k-point to the true top, and the gap of 5.2 eV is HSE06's by our DFT code.", "The study in r²SCAN has these doubts. The closed shell at a charge of 0 came out unstable beside a stable open one, from whose structure it wasn't started. So a lower form or spin of it may have been missed, and its energy and levels aren't settled. By this method a hole also traps itself in the perfect crystal, by 0.67 eV, so no more than the rest of its depth binds it to the defect. The hybrid ran only on its structures, so a level beside a charge of 0 isn't settled here either.", "At a charge of +2 its lowest structure was run only without spin, between two states that have spin. So a lower state there may have been missed, and the level that skips it isn't settled.", "A hybrid can put a charge's structures and spins in another order than r²SCAN does, and tends to favour bonds between anions. So any other one that r²SCAN had relaxed was to be repeated too, if by r²SCAN's differences of energy it would come within 0.2 eV of being stable in HSE06, or within 0.8 eV where it has more such bonds than r²SCAN's choice. None came so near.", "As the Fermi level rises through the gap, the defect's charge seems to go from +4 to +3, then +1, then −2. (+4/+3) lies 0.85 eV above the valence-band top and 4.36 eV below the conduction-band bottom. (+3/+1) isn't settled, and came out 1.30 eV above the valence-band top and 3.90 eV below the conduction-band bottom. It takes more than one electron at once, but there the charge +2 lies 0.02 eV higher, so near that a negative U isn't shown. (+1/−2) isn't settled, and came out 1.39 eV above the valence-band top and 3.82 eV below the conduction-band bottom. It takes more than one electron at once (negative U), and there the charge 0 lies 0.23 eV higher and −1 lies 0.10 eV higher.", "At a charge of −2, its 6 nearest O (at first 2.24 to 2.49 Å away) move about 0.1 Å outwards. At a charge of +1, with one unpaired electron and 67% of the atoms' spin on one O, one O atom nearby moves 2.1 Å, into the empty site, and then has 1 O at 1.36 Å. At a charge of +3, with one unpaired electron and 85% of the atoms' spin on two O, one O atom nearby moves 2.3 Å, into the empty site, and then has 2 O at 1.31 to 1.41 Å. At a charge of +4, one O atom nearby moves 2.4 Å, into the empty site, and then has 2 O at 1.44 Å, while one other O atom moves 1.5 Å, and 4 atoms have between them formed 3 O–O bonds of 1.43 to 1.47 Å.", "At a charge of +1, HSE06 leaves a force of 1.3 eV/Å, net of any in the perfect cell, on an atom, so that state might gain up to some tenths of an eV by relaxing. With self-interaction taken out, the study in r²SCAN traps a hole 1.31 eV from the valence-band top, at a charge of −1. Methods can differ by half an eV or more on such a carrier, even on one structure.", "Where this defect's charge is +4, +3, +2 or +1, an atom has left its site, or a carrier lies some way off, so the defect has no clear centre. The size correction's point charge is then put at whichever of several places, among the defect's parts, makes the correction largest. One point charge describes so extended a defect only roughly, so those energies and their levels are less sure.", "In the study in r²SCAN, the last hole at a charge of +4 is bound hardly more deeply, if at all, than one that traps itself in the perfect crystal, which gains 0.67 eV with its self-interaction avoided. So it may belong or pass to the host, and that charge may not be stable. In such a compound of Ti, HSE06's gap may be too wide as well as too narrow, and the levels' depths err with it."]}, "run_times": {"this_property": ["Our DFT code, r²SCAN single point (10 atoms, 98 k-points): 8 s on 4 vCPUs (Intel Xeon).", "Our DFT code, HSE06 single point with band energies (10 atoms, 50 k-points, bands at 3 k-points): 33 s on 16 vCPUs (AMD EPYC).", "Our DFT code, r²SCAN single point with band energies (10 atoms, 196 k-points, bands at 4 k-points): 16 s on 4 vCPUs (AMD EPYC).", "Our DFT code, r²SCAN DFPT Γ-point phonons, permittivity and Born charges with their ground state (10 atoms, 98 k-points, further k-points of its own for the field's response): 20 s on 16 vCPUs (AMD EPYC).", "pydefect, finite-size charge corrections, 62 runs: 2 to 3 s each on 4 vCPUs (AMD EPYC), summing to 2.3 min.", "Its runs, timed or not, include those on the perfect crystal, and the semilocal search for the defect's structures."]}}